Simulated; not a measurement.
{"title": "Selective deposition: binding and first reactions of SiH(NMe₂)₃ [tris(dimethylamino)silane] on amorphous Si₃N₄ with 4.3 NH₂ and 4.3 NH per nm²", "notation": "A star marks what is bound to the surface. NMe₂ is dimethylamido.", "series": [{"series": "Selective deposition: SiH(NMe₂)₃ [tris(dimethylamino)silane] on each surface", "what_changes": "the surface"}, {"series": "Selective deposition: each precursor on amorphous Si₃N₄ with 4.3 NH₂ and 4.3 NH per nm²", "what_changes": "the precursor"}], "method": {"slab": "The slab was cut from a glass that learned NEP potentials quenched from the melt, and that r²SCAN+rVV10 relaxed to zero stress. Its lower part is held, and the cut bonds there are capped with H. The learned PET-MAD-S 1.6 annealed both the glass and the slab's top, and r²SCAN+rVV10 then chose among several forms. For this record DFT relaxed all but the 39 held atoms of the slab's 105 (Si₃₁N₄₆H₂₈), in a periodic cell of 10.73 by 10.87 Å at 87° (1.16 nm²) that is 30 Å high.", "dft": "Plane-wave PAW DFT, with a cutoff of 510 eV (around which the plane waves fade out), the Γ point alone, Gaussian smearing of 0.01 eV and a dipole correction. Each gas is one molecule in a box, at the same cutoff. Structures were converged on r²SCAN+rVV10's own forces, to 0.03 eV/Å unless a doubt says otherwise, by our optimiser, in which a learned potential only chooses the next point. Each energy is then a single point with a search for lower electronic states, magnetic ones included. The values in HSE06-D3(BJ), optB88-vdW, rev-vdW-DF2 and ωB97M-V are such single points on r²SCAN+rVV10's structures, and not those methods' own minima or saddles.", "search_for_poses": "Poses of the whole molecule were proposed by the learned potential PET-MAD-S 1.6.0 and another learned potential, from 240 starts and by brief heating. DFT relaxed 7 of the lowest. The bound state is the lowest that stayed whole, of those and of the reactions' own starts, and a lower one may exist.", "search_for_reactions": "The sorts of reaction were chosen by rule, from the molecule's groups and the face's sites. Each was searched with the potential PET-MAD (PET-MAD-S 1.6, learned from r²SCAN without spin), with D3(BJ) added, from many docked starts at a few sites of each kind and from the lowest poses, by climbing from half-made bonds and by driving them. A second search with a learned potential proposed further paths. DFT followed the likeliest paths of the likeliest sorts, going by their tops and by how firmly their products are held. A product is its own path's, and a lower one may lie at another site. A saddle has a negative curvature in DFT, and was followed down on both sides. No barrier was searched for between the gas, the bound state and a path's own start. A lower path, or another reaction altogether, may exist.", "warnings": "The optimiser's points go through the program's interface for dynamics, which can warn of a trajectory's energy whenever the search jumps to an unrelated structure. A real change of electronic state at a given structure shows against its single point, and is then listed as a doubt.", "states": "All of these are r²SCAN+rVV10's, unless a key names another method. An atom's number is its place in the cell, and a bonded neighbour is any atom within about 1.3 times the sum of the covalent radii, which at a saddle can be a mere contact. Energies count from the surface before the step, with any arriving gas far away. An imaginary wavenumber is from DFT's curvature along a direction that the optimiser's model gave, so its size is a lower limit. A slab's gap and edges are those of the whole thin slab at its k-points, surface states and underside included, so they aren't the material's own. Where a molecule has no bound empty level, its LUMO is a state of its box. The dipole is the whole cell's, and is positive where its positive end is on top. Lists of vibrations hold the other atoms still, and so can give a smaller imaginary one. Positions are those of the molecule and the atoms that hold it, with the vacuum along +z."}, "known_errors": ["This method's transition states missed our check against measurements: r²SCAN+rVV10 put 18 of 19, mostly of small molecules on silicon and metals, lower against the gas than experiments do, and was off by 0.38 eV on average (76% of their mean size, or 3.7 decades in a rate at 250 °C), and rev-vdW-DF2 by 0.30 eV (59%). A second check judged r²SCAN+rVV10's mean errors by pass marks that we fixed beforehand. Its measurements are mostly of small molecules, and its desorptions mostly of weakly bound ones, near 200 K. The 55 free-energy barriers to desorption from metals were 22% off, mostly too high, which passes, but is no better than guessing one value for all (rev-vdW-DF2 was 30% off, mostly too low, and misses). Without Au and Ag r²SCAN+rVV10's error is 32%, which would miss. The 31 on bare oxides and graphite were 18% off, which passes (rev-vdW-DF2 was 29% off, and misses). The 20 prefactors of desorption were 1.5 decades off, mostly too high, which only just passes, but is no better than guessing one value for all. The 16 free-energy barriers to a first reaction on metals were 26% off, mostly too low, which misses (rev-vdW-DF2 was 26% off, mostly too low, and misses). The 14 free-energy barriers to a layer's decomposition on metals were 51% off, mostly too high, which misses, and is no better than guessing one value for all (rev-vdW-DF2 was 50% off, and misses). The worst was four times too high, in a perfect layer that left its fragments no free site, and 3 more layers gave no value. The 10 chances that a precursor reacts at a collision were 4.2 decades off, too high in 8, which misses, and is no better than guessing one value for all (rev-vdW-DF2 was 4.0 decades off, too high in 8, and misses). About half of those references are our estimates from the dose that saturates a face, whereas the calculation is for its best site. The 12 chances that H₂ or CH₄ reacts at a collision with a metal were 1.6 decades off, too high in 12, which passes (rev-vdW-DF2 was 1.0 decades off, too high in 10, and passes). The 43 full layers' densities were 27% off, which misses. On metals the outcome was right for 42 of 43 molecules that react on heating, and 18 of 27 that leave whole, which misses. Another 5 of its slowest cases hadn't ended. No rate was checked for a precursor of Mo, Ru or Hf, on a native oxide, or for any precursor on a layer.", "In r²SCAN+rVV10, 39 bound states moved by 0.02 eV on average (1% of the binding), and by 0.2 eV at most. The tops of 34 fastest reactions moved by 0.11 eV (11% of the barrier): four were lower by 0.1 to 0.5 eV, and three were higher, the worst by 0.8 and 1.2 eV. Once a slower reaction's top fell by 0.5 eV, which made it the fastest. Both searches share their potentials and their rules for sites, so they can miss the same path.", "Outside the rates, energies are electronic ones, extrapolated to no smearing, with no zero-point, thermal or entropy terms and no spin–orbit coupling. They hold for this slab and coverage, and the slab's size wasn't varied for this case.", "The face is one ideal slab, without steps, defects or impurities other than any that its description names, and it carries one such molecule in each cell.", "These are calculated steps on ideal slabs, and no forecast of whether or where a film grows, even where the methods agree. A rule that we built on such steps called 22 of 50 published cases of selective deposition rightly (44%), where always saying “no selectivity” gets 25.", "The Si₃N₄ slab isn't in its lowest form. The values here count from the slab as it was prepared, unless they say otherwise."], "doubts": ["This is one patch of 1.2 nm² of one glass, whose sites differ from each other and from other patches'. Its top has tetrahedra that share an edge, which may be unusually reactive."], "binding": {"reference": "The binding counts from another form of the surface, 0.02 eV below the prepared one in r²SCAN+rVV10, which was met in this search, so that the surface's own rearrangement isn't taken for binding. “The surface alone” below is that form, whose levels and dipole can differ from the prepared one's.", "value": {"quantity": "adsorption energy, which is negative where it binds. With its sign turned it's the barrier to desorption, if none lies in the way of adsorption", "eV": {"r²SCAN+rVV10": -0.8, "HSE06-D3(BJ)": -0.93, "optB88-vdW": -1.0, "rev-vdW-DF2": -0.71, "ωB97M-V": -0.93}, "agreement": "The slab's 5 methods with dispersion agree on the sign, and span 0.29 eV, or 36% of r²SCAN+rVV10's value."}, "relaxed_poses_above_the_lowest_in_r²SCAN+rVV10_eV": "0.00, 0.01, 0.03, 0.04, 0.04, 0.04, 0.05. These are the relaxations' own energies, before any search for a lower magnetic state.", "held_by": "1 hydrogen bond between its N and the face's H", "shortest_distances_Å": {"its N to the face's H": 2.37}, "states": {"the surface alone": {"bonded_neighbours_Å": {"H92": "N91 1.01", "H102": "N100 1.01"}, "bader_charges_e": {"H92": 0.38, "H102": 0.42}, "gap_eV": {"r²SCAN+rVV10": 3.91, "HSE06-D3(BJ)": 4.6}, "band_edges_from_the_vacuum_eV": {"r²SCAN+rVV10": {"highest_filled": -4.76, "lowest_empty": -0.85}, "HSE06-D3(BJ)": {"highest_filled": -5.39, "lowest_empty": -0.78}}, "dipole_e_Å": 0.33}, "the free molecule": {"bonded_neighbours_Å": {"Si106": "H107 1.49, N109 1.71, N127 1.72, N118 1.72", "N109": "C110 1.45, C108 1.45, Si106 1.71", "H132": "C128 1.10"}, "bader_charges_e": {"Si106": 3.12, "N109": -1.54, "H132": -0.02}, "homo_lumo_gap_eV": {"r²SCAN+rVV10": 4.7, "HSE06-D3(BJ)": 5.08}}, "the bound molecule": {"bonded_neighbours_Å": {"H92": "N91 1.01", "H102": "N100 1.01", "Si106": "H107 1.48, N127 1.72, N118 1.72, N109 1.72", "N109": "C110 1.45, C108 1.45, Si106 1.72", "H132": "C128 1.10"}, "bader_charges_e": {"H92": 0.38, "H102": 0.42, "Si106": 3.12, "N109": -1.53, "H132": 0.0, "sum over the atoms from the gas": -0.01}, "gap_eV": {"r²SCAN+rVV10": 3.79, "HSE06-D3(BJ)": 4.39}, "dipole_e_Å": 0.46}}, "vibrations": {"method": "r²SCAN+rVV10, harmonic, with imaginary wavenumbers written as negative", "moving_atoms": "C6H19N3Si", "zero_point_energy_less_the_reactants_eV": 0.05, "wavenumbers_per_cm": [3116, 3102, 3096, 3089, 3082, 3068, 3006, 2993, 2990, 2985, 2978, 2963, 2951, 2946, 2940, 2936, 2935, 2930, 2239, 1534, 1523, 1519, 1513, 1501, 1495, 1493, 1482, 1481, 1476, 1470, 1469, 1466, 1462, 1458, 1437, 1435, 1431, 1317, 1316, 1307, 1206, 1195, 1183, 1166, 1166, 1164, 1123, 1120, 1118, 1088, 1087, 1085, 1017, 1003, 998, 923, 836, 715, 689, 610, 464, 413, 404, 351, 332, 326, 295, 291, 278, 263, 244, 232, 227, 221, 184, 165, 131, 116, 103, 91, 73, 61, 51, 48, 38, 32, 22]}, "positions_Å": "N91 9.09 3.24 13.90; H92 8.90 2.47 14.53; N100 6.51 -3.45 14.08; H102 5.99 -2.69 14.50; Si106 5.72 -0.05 16.19; H107 5.13 0.25 14.86; C108 3.89 -2.09 16.08; N109 5.22 -1.67 16.50; C110 5.75 -2.48 17.57; H111 3.91 -3.11 15.68; H112 3.51 -1.43 15.29; H113 3.18 -2.07 16.92; H114 6.68 -2.06 17.94; H115 5.96 -3.50 17.21; H116 5.05 -2.56 18.41; C117 3.98 2.06 16.72; N118 5.09 1.25 17.14; C119 5.42 1.40 18.54; H120 3.73 1.86 15.68; H121 4.20 3.13 16.83; H122 3.07 1.86 17.32; H123 5.74 2.42 18.77; H124 6.23 0.73 18.82; H125 4.56 1.17 19.19; C126 8.32 -1.14 16.09; N127 7.43 -0.01 16.35; C128 8.17 1.16 16.78; H129 7.77 -2.00 15.71; H130 8.84 -1.44 17.01; H131 9.09 -0.87 15.36; H132 9.04 1.31 16.14; H133 7.54 2.05 16.76; H134 8.55 1.04 17.81"}, "reactions": [{"sort": "exchange of its NMe₂ with the face's N–H", "equation": "N–H* + SiH(NMe₂)₃ → N–SiH(NMe₂)₂* + HNMe₂", "reacting_bonds": {"where_the_path's_search_began": "at an NH bonded to two Si, with that group's own hydrogen", "bonds_to_form": ["H90–N109", "Si106–N72"], "bonds_to_break": ["N72–H90"], "bonds_free_to_break_or_stay": ["Si106–N109"]}, "outcome": "One saddle was found on the path.", "reference": "Its energies count from the prepared surface, unlike the binding's. A barrier from the bound molecule, and the rates, take each state from its own form of the surface, and the plain difference of the two states' energies is 0.02 eV larger.", "values": [{"quantity": "barrier, from the bound molecule to the highest saddle", "eV": {"r²SCAN+rVV10": 1.28, "HSE06-D3(BJ)": 1.32, "optB88-vdW": 1.3, "rev-vdW-DF2": 1.21, "ωB97M-V": 1.42}, "agreement": "The slab's 5 methods with dispersion span 0.21 eV, or 16% of r²SCAN+rVV10's value."}, {"quantity": "energy of the highest saddle, from the reactants apart", "eV": {"r²SCAN+rVV10": 0.48, "HSE06-D3(BJ)": 0.4, "optB88-vdW": 0.3, "rev-vdW-DF2": 0.5, "ωB97M-V": 0.49}, "agreement": "The slab's 5 methods with dispersion agree on the sign, and span 0.20 eV, or 42% of r²SCAN+rVV10's value."}, {"quantity": "reaction energy with all the products on the surface, from the reactants apart", "eV": {"r²SCAN+rVV10": -0.86, "HSE06-D3(BJ)": -1.06, "optB88-vdW": -1.04, "rev-vdW-DF2": -0.77, "ωB97M-V": -0.95}, "agreement": "The slab's 5 methods with dispersion agree on the sign, and span 0.29 eV, or 34% of r²SCAN+rVV10's value."}, {"quantity": "reaction energy with the by-product in the gas, from the reactants apart", "eV": {"r²SCAN+rVV10": -0.7, "HSE06-D3(BJ)": -0.9, "optB88-vdW": -0.8, "rev-vdW-DF2": -0.65, "ωB97M-V": -0.8}, "agreement": "The slab's 5 methods with dispersion agree on the sign, and span 0.25 eV, or 36% of r²SCAN+rVV10's value."}, {"quantity": "desorption energy of the by-product, which includes the surface's relaxation afterwards, with no barrier searched for", "eV": {"r²SCAN+rVV10": 0.17, "HSE06-D3(BJ)": 0.16, "optB88-vdW": 0.23, "rev-vdW-DF2": 0.13, "ωB97M-V": 0.16}, "agreement": "The slab's 5 methods with dispersion agree on the sign, and span 0.10 eV, or 59% of r²SCAN+rVV10's value."}], "notes": ["Where two minima follow each other on the path, the saddle between them wasn't located. They can differ in conformation or in bonding."], "states": [{"state": "the path's start", "is": "a minimum", "energy_eV": -0.7, "lengths_Å": {"H90–N109": 2.97, "Si106–N72": 3.67, "N72–H90": 1.01, "Si106–N109": 1.7}, "bonded_neighbours_Å": {"N72": "H90 1.01, Si69 1.73, Si59 1.75", "H90": "N72 1.01", "Si106": "H107 1.49, N109 1.70, N118 1.72, N127 1.72", "N109": "C110 1.45, C108 1.45, Si106 1.70"}, "bader_charges_e": {"N72": -1.96, "H90": 0.37, "Si106": 3.12, "N109": -1.56, "sum over the atoms from the gas": 0.0}, "gap_eV": {"r²SCAN+rVV10": 3.69, "HSE06-D3(BJ)": 4.26}, "dipole_e_Å": 0.55}, {"state": "the saddle", "is": "a saddle", "energy_eV": 0.48, "lengths_Å": {"H90–N109": 1.22, "Si106–N72": 2.29, "N72–H90": 1.37, "Si106–N109": 1.86}, "angles_deg": {"N72–H90–N109": 140, "Si106–N109–H90": 84, "H90–N72–Si106": 65, "N109–Si106–N72": 71}, "imaginary_wavenumber_per_cm": 1050, "bonded_neighbours_Å": {"N72": "Si69 1.74, Si59 1.75, Si106 2.29", "H90": "N109 1.22", "Si106": "H107 1.49, N118 1.73, N127 1.76, N109 1.86, N72 2.29", "N109": "H90 1.22, C110 1.46, C108 1.46, Si106 1.86"}, "bader_charges_e": {"N72": -2.19, "H90": 0.51, "Si106": 3.07, "N109": -1.41}, "gap_eV": {"r²SCAN+rVV10": 3.58, "HSE06-D3(BJ)": 4.12}, "dipole_e_Å": 0.62}, {"state": "intermediate 1", "is": "a minimum", "energy_eV": -0.16, "lengths_Å": {"H90–N109": 1.03, "Si106–N72": 1.83, "N72–H90": 2.27, "Si106–N109": 2.02}}, {"state": "the path's end", "is": "a minimum", "energy_eV": -0.86, "lengths_Å": {"H90–N109": 1.02, "Si106–N72": 1.7, "N72–H90": 4.65, "Si106–N109": 5.23}, "bonded_neighbours_Å": {"N72": "Si106 1.70, Si69 1.74, Si59 1.77", "H90": "N109 1.02", "Si106": "H107 1.50, N72 1.70, N127 1.72, N118 1.72", "N109": "H90 1.02, C110 1.45, C108 1.45"}, "bader_charges_e": {"N72": -2.39, "H90": 0.39, "Si106": 3.13, "N109": -1.08}, "gap_eV": {"r²SCAN+rVV10": 3.84, "HSE06-D3(BJ)": 4.55}, "dipole_e_Å": 0.27}, {"state": "the surface after the step", "is": "a minimum", "lengths_Å": {"Si106–N72": 1.69}, "bonded_neighbours_Å": {"N72": "Si106 1.69, Si69 1.75, Si59 1.76", "Si106": "H107 1.50, N72 1.69, N118 1.72, N127 1.72"}, "bader_charges_e": {"N72": -2.39, "Si106": 3.13}, "gap_eV": {"r²SCAN+rVV10": 3.79, "HSE06-D3(BJ)": 4.4}, "band_edges_from_the_vacuum_eV": {"r²SCAN+rVV10": {"highest_filled": -4.58, "lowest_empty": -0.79}, "HSE06-D3(BJ)": {"highest_filled": -5.2, "lowest_empty": -0.8}}, "dipole_e_Å": 0.45}, {"state": "the leaving gas", "is": "a molecule of C₂H₇N", "lengths_Å": {"H90–N109": 1.01}, "bonded_neighbours_Å": {"H90": "N109 1.01", "N109": "H90 1.01, C110 1.45, C108 1.45"}, "bader_charges_e": {"H90": 0.34, "N109": -1.03}, "homo_lumo_gap_eV": {"r²SCAN+rVV10": 5.15, "HSE06-D3(BJ)": 5.6}}], "vibrations_at_its_top": {"method": "r²SCAN+rVV10, harmonic, with imaginary wavenumbers written as negative", "moving_atoms": "C6H20N4Si", "zero_point_energy_less_the_reactants_eV": -0.03, "wavenumbers_per_cm": [3118, 3110, 3106, 3098, 3093, 3080, 3068, 3063, 3008, 2992, 2989, 2968, 2952, 2947, 2937, 2933, 2927, 2912, 2170, 1721, 1521, 1520, 1514, 1509, 1500, 1498, 1493, 1486, 1482, 1479, 1477, 1475, 1468, 1455, 1454, 1450, 1427, 1424, 1417, 1303, 1299, 1276, 1210, 1198, 1177, 1163, 1154, 1153, 1121, 1119, 1099, 1091, 1081, 1076, 1070, 1012, 992, 966, 816, 750, 658, 641, 618, 581, 503, 466, 426, 405, 381, 355, 330, 318, 305, 277, 267, 265, 257, 242, 238, 224, 183, 173, 152, 141, 119, 99, 92, 73, 68, 49, 37, 32, -1042]}, "positions_Å": {"the saddle": "Si59 -0.08 8.57 12.46; Si69 2.12 9.34 12.86; N72 0.87 8.76 13.92; H90 0.49 9.57 14.95; Si106 0.29 7.67 15.84; H107 -0.62 7.05 14.85; C108 -1.43 9.84 15.93; N109 -0.02 9.49 16.07; C110 0.60 10.16 17.21; H111 -1.54 10.93 15.90; H112 -2.01 9.44 16.77; H113 -1.81 9.43 15.00; H114 1.64 9.86 17.31; H115 0.07 9.90 18.14; H116 0.54 11.24 17.05; C117 3.10 8.07 15.77; N118 1.94 7.33 16.23; C119 2.33 6.11 16.90; H120 2.85 9.08 15.47; H121 3.59 7.58 14.92; H122 3.84 8.13 16.58; H123 3.04 5.54 16.29; H124 1.47 5.48 17.10; H125 2.83 6.32 17.86; C126 -0.14 7.10 18.59; N127 -0.54 6.95 17.21; C128 -1.67 6.07 17.08; H129 0.78 7.69 18.66; H130 0.06 6.13 19.07; H131 -0.91 7.60 19.20; H132 -2.58 6.47 17.57; H133 -1.91 5.90 16.02; H134 -1.48 5.08 17.53", "the surface after the step": "Si59 -0.09 8.58 12.39; Si69 2.13 9.36 12.82; N72 0.85 8.77 13.86; Si106 0.61 8.41 15.50; H107 0.42 6.94 15.72; C117 3.32 8.58 16.01; N118 1.98 9.00 16.36; C119 1.89 9.52 17.71; H120 3.33 8.11 15.02; H121 3.71 7.84 16.73; H122 4.01 9.43 15.98; H123 2.18 8.78 18.47; H124 0.87 9.85 17.92; H125 2.55 10.39 17.83; C126 -1.22 10.44 15.91; N127 -0.88 9.05 16.08; C128 -1.56 8.43 17.21; H129 -0.74 10.85 15.02; H130 -0.92 11.06 16.77; H131 -2.31 10.56 15.81; H132 -2.65 8.50 17.08; H133 -1.29 7.38 17.28; H134 -1.32 8.92 18.16"}}, {"sort": "exchange of its H with the face's N–H", "equation": "N–H* + SiH(NMe₂)₃ → N–Si(NMe₂)₃* + H₂", "reacting_bonds": {"where_the_path's_search_began": "at an NH₂ bonded to one Si, with that group's own hydrogen", "bonds_to_form": ["H99–H107", "Si106–N97"], "bonds_to_break": ["N97–H99", "Si106–H107"]}, "outcome": "One saddle was found on the path.", "reference": "Its energies count from the prepared surface, unlike the binding's. A barrier from the bound molecule, and the rates, take each state from its own form of the surface, and the plain difference of the two states' energies is 0.02 eV larger.", "values": [{"quantity": "barrier, from the bound molecule to the highest saddle", "eV": {"r²SCAN+rVV10": 1.84, "HSE06-D3(BJ)": 1.91, "optB88-vdW": 1.95, "rev-vdW-DF2": 1.85, "ωB97M-V": 2.0}, "agreement": "The slab's 5 methods with dispersion span 0.16 eV, or 9% of r²SCAN+rVV10's value."}, {"quantity": "energy of the highest saddle, from the reactants apart", "eV": {"r²SCAN+rVV10": 1.04, "HSE06-D3(BJ)": 0.98, "optB88-vdW": 0.95, "rev-vdW-DF2": 1.14, "ωB97M-V": 1.08}, "agreement": "The slab's 5 methods with dispersion agree on the sign, and span 0.19 eV, or 18% of r²SCAN+rVV10's value."}, {"quantity": "reaction energy with all the products on the surface, from the reactants apart", "eV": {"r²SCAN+rVV10": -1.16, "HSE06-D3(BJ)": -1.21, "optB88-vdW": -1.3, "rev-vdW-DF2": -1.0, "ωB97M-V": -1.3}, "agreement": "The slab's 5 methods with dispersion agree on the sign, and span 0.30 eV, or 26% of r²SCAN+rVV10's value."}, {"quantity": "reaction energy with the by-product in the gas, from the reactants apart", "eV": {"r²SCAN+rVV10": -1.17, "HSE06-D3(BJ)": -1.2, "optB88-vdW": -1.3, "rev-vdW-DF2": -1.03, "ωB97M-V": -1.28}, "agreement": "The slab's 5 methods with dispersion agree on the sign, and span 0.27 eV, or 23% of r²SCAN+rVV10's value."}], "states": [{"state": "the saddle", "is": "a saddle", "energy_eV": 1.04, "lengths_Å": {"H99–H107": 1.19, "Si106–N97": 1.86, "N97–H99": 1.18, "Si106–H107": 1.91}, "angles_deg": {"N97–H99–H107": 140, "Si106–H107–H99": 72, "H99–N97–Si106": 75, "H107–Si106–N97": 73}, "imaginary_wavenumber_per_cm": 1034, "bonded_neighbours_Å": {"N97": "H98 1.03, H99 1.18, Si63 1.79, Si106 1.86", "H99": "N97 1.18", "Si106": "N127 1.75, N109 1.77, N118 1.77, N97 1.86", "H107": "none"}, "bader_charges_e": {"N97": -1.8, "H99": 0.4, "Si106": 3.14, "H107": -0.57}, "gap_eV": {"r²SCAN+rVV10": 3.75, "HSE06-D3(BJ)": 4.36}, "dipole_e_Å": 0.26}, {"state": "the path's end", "is": "a minimum", "energy_eV": -1.16, "lengths_Å": {"H99–H107": 0.74, "Si106–N97": 1.72, "N97–H99": 3.29, "Si106–H107": 4.21}, "bonded_neighbours_Å": {"N97": "H98 1.02, Si106 1.72, Si63 1.74", "H99": "H107 0.74", "Si106": "N97 1.72, N118 1.72, N109 1.73, N127 1.75", "H107": "H99 0.74"}, "bader_charges_e": {"N97": -1.99, "H99": -0.01, "Si106": 3.21, "H107": 0.0}, "gap_eV": {"r²SCAN+rVV10": 3.79, "HSE06-D3(BJ)": 4.33}, "dipole_e_Å": 0.54}, {"state": "the surface after the step", "is": "a minimum", "lengths_Å": {"Si106–N97": 1.71}, "bonded_neighbours_Å": {"N97": "H98 1.02, Si106 1.71, Si63 1.74", "Si106": "N97 1.71, N118 1.72, N109 1.73, N127 1.75"}, "bader_charges_e": {"N97": -2.0, "Si106": 3.21}, "gap_eV": {"r²SCAN+rVV10": 3.72, "HSE06-D3(BJ)": 4.3}, "band_edges_from_the_vacuum_eV": {"r²SCAN+rVV10": {"highest_filled": -4.42, "lowest_empty": -0.7}, "HSE06-D3(BJ)": {"highest_filled": -5.05, "lowest_empty": -0.74}}, "dipole_e_Å": 0.55}]}], "rates": {"about": "Rates are by transition-state theory, from each named method's energies on r²SCAN+rVV10's structures, with a value for each temperature. The spread is the range of the methods' logarithms. rev-vdW-DF2 and optB88-vdW are close kin, so their agreement shows little. Gases are ideal, with their translation, rigid rotation, symmetry number and spin. Calculated vibrations are r²SCAN+rVV10's harmonic ones, of the whole molecule and of the surface's light atoms that it engages. A small imaginary one counts as real, and any under 50 cm⁻¹ is raised to that. Estimated vibrations come from a rule of ours, which turns a gas's rigid motions into soft vibrations and is fitted to calculated ones, so their prefactors are only typical ones. On 919 calculated states, most of them outside that fit, it misses the free energy's thermal part by 12% on average (about 13-fold in a rate at 280 °C), and by far more with bulky ligands, so it's shifted to match a like calculated state where there is one. Every site is taken to cover 0.2 nm², to match the calculated one, to ignore its neighbours and to trap each molecule that strikes it while it's empty. Desorption follows from that by detailed balance. “At once” marks a constant over kT/h, about 10¹³ s⁻¹, where this theory fails and no spread is given. A reaction's rate is how fast an unreacted site is converted for good, if that were its only reaction. A product can fall back until its by-product leaves, or until a further step uses it up, which is assumed to take a second. Only the time that a site spends unreacted is counted, so a rate can exceed that step's. The rate includes the wait for a molecule, so it can't exceed the collisions, and methods that all reach that limit may still differ on the barrier. Tunnelling, other conformers and a weakly bound molecule's free gliding are left out, so the spread isn't the whole error. These are single steps on an ideal face, and not rates of growth.", "celsius": [150, 250, 350, 450], "gas_pressure_Pa": 10, "log10_collisions_with_a_site_per_second": [4.3, 4.3, 4.2, 4.2], "the_whole_molecule": {"vibrations": "calculated", "entropy_of_adsorption_J_per_mol_K_at_250_C_and_1_bar": -194, "desorption": {"log10_prefactor_per_second_at_250_C": 18.2, "arrhenius_activation_energy_eV_at_250_C": {"r²SCAN+rVV10": 0.68, "rev-vdW-DF2": 0.59, "optB88-vdW": 0.88, "HSE06-D3(BJ)": 0.81, "ωB97M-V": 0.8}, "log10_rate_constant_per_second": {"r²SCAN+rVV10": [10.1, 11.7, 12.7, "at once"], "rev-vdW-DF2": [11.1, 12.5, "at once", "at once"], "optB88-vdW": [7.7, 9.7, 11.1, 12.0], "HSE06-D3(BJ)": [8.6, 10.4, 11.6, 12.5], "ωB97M-V": [8.6, 10.4, 11.7, 12.5], "spread": [3.4, 2.8, null, null]}}, "log10_share_of_sites_taken_if_it_did_not_react": {"r²SCAN+rVV10": [-5.8, -7.4, -8.5, -9.2], "rev-vdW-DF2": [-6.8, -8.2, -9.2, -9.8], "optB88-vdW": [-3.4, -5.5, -6.9, -7.8], "HSE06-D3(BJ)": [-4.3, -6.2, -7.4, -8.3], "ωB97M-V": [-4.3, -6.2, -7.4, -8.3], "spread": [3.4, 2.7, 2.3, 2.0]}}, "reactions": [{"equation": "N–H* + SiH(NMe₂)₃ → N–SiH(NMe₂)₂* + HNMe₂", "vibrations": "calculated", "over_its_transition_state_from_the_bound_molecule": {"log10_prefactor_per_second_at_250_C": 11.5, "arrhenius_activation_energy_eV_at_250_C": {"r²SCAN+rVV10": 1.19, "rev-vdW-DF2": 1.12, "optB88-vdW": 1.21, "HSE06-D3(BJ)": 1.23, "ωB97M-V": 1.33}, "log10_rate_constant_per_second": {"r²SCAN+rVV10": [-2.6, 0.1, 1.9, 3.3], "rev-vdW-DF2": [-1.8, 0.7, 2.5, 3.7], "optB88-vdW": [-2.9, -0.1, 1.7, 3.1], "HSE06-D3(BJ)": [-3.2, -0.4, 1.6, 2.9], "ωB97M-V": [-4.3, -1.3, 0.8, 2.3], "spread": [2.5, 2.0, 1.7, 1.4]}}, "log10_reverse_rate_constant_per_second": {"r²SCAN+rVV10": [-4.2, -1.3, 0.6, 2.0], "rev-vdW-DF2": [-3.3, -0.6, 1.2, 2.5], "optB88-vdW": [-4.2, -1.3, 0.6, 2.0], "HSE06-D3(BJ)": [-5.5, -2.4, -0.3, 1.2], "ωB97M-V": [-5.4, -2.3, -0.2, 1.3], "spread": [2.2, 1.8, 1.5, 1.3]}, "desorption_of_its_by_product": "at once", "log10_chance_that_a_colliding_molecule_reacts_before_it_leaves": {"r²SCAN+rVV10": [-12.7, -11.6, -10.8, -10.2], "rev-vdW-DF2": [-12.9, -11.7, -10.9, -10.3], "optB88-vdW": [-10.6, -9.9, -9.3, -8.9], "HSE06-D3(BJ)": [-11.7, -10.8, -10.1, -9.6], "ωB97M-V": [-12.9, -11.7, -10.9, -10.2], "spread": [2.3, 1.8, 1.6, 1.4]}, "log10_rate_per_site_per_second_if_it_were_the_only_reaction": {"r²SCAN+rVV10": [-8.4, -7.3, -6.5, -6.0], "rev-vdW-DF2": [-8.6, -7.5, -6.7, -6.1], "optB88-vdW": [-6.3, -5.6, -5.1, -4.7], "HSE06-D3(BJ)": [-7.4, -6.5, -5.9, -5.4], "ωB97M-V": [-8.6, -7.4, -6.6, -6.1], "spread": [2.3, 1.9, 1.6, 1.4]}}, {"equation": "N–H* + SiH(NMe₂)₃ → N–Si(NMe₂)₃* + H₂", "vibrations": "calculated and estimated", "over_its_transition_state_from_the_bound_molecule": {"log10_prefactor_per_second_at_250_C": 11.5, "log10_rate_constant_per_second": {"r²SCAN+rVV10": [-8.6, -4.8, -2.2, -0.3], "rev-vdW-DF2": [-8.8, -4.9, -2.2, -0.3], "optB88-vdW": [-9.9, -5.8, -3.1, -1.0], "HSE06-D3(BJ)": [-9.5, -5.5, -2.8, -0.8], "ωB97M-V": [-10.6, -6.4, -3.5, -1.4], "spread": [2.0, 1.6, 1.3, 1.1]}}, "log10_rate_per_site_per_second_if_it_were_the_only_reaction": {"r²SCAN+rVV10": [-14.4, -12.2, -10.6, -9.5], "rev-vdW-DF2": [-15.6, -13.1, -11.4, -10.2], "optB88-vdW": [-13.4, -11.3, -9.9, -8.9], "HSE06-D3(BJ)": [-13.8, -11.7, -10.2, -9.1], "ωB97M-V": [-14.9, -12.5, -10.9, -9.8], "spread": [2.2, 1.8, 1.5, 1.3]}}]}, "run_times": ["placing of the adsorbate's starts, by geometry alone: 5 s on 4 vCPUs (AMD EPYC).", "relaxations with a learned potential, and not DFT, 2 runs (134 atoms): 1 to 75 s each on one shared H100.", "anneals by molecular dynamics, and relaxations with a learned potential, and not DFT, 3 runs (124 to 134 atoms): 41 to 66 s each on one shared H100.", "search for poses with the learned potential PET-MAD-S 1.6.0 and D3 (134 atoms): 1,275 s on 16 vCPUs (Intel Xeon).", "r²SCAN+rVV10 relaxation, with the learned potential PET-MAD choosing the steps, 16 runs (105 to 134 atoms): 33 to 171 s each on 16 vCPUs (AMD EPYC, Intel Xeon).", "r²SCAN+rVV10 single point, with a search for lower electronic states, 18 runs (105 to 134 atoms): 37 to 197 s each on 16 vCPUs (AMD EPYC, Intel Xeon).", "r²SCAN+rVV10 relaxation of a molecule in the DFT code, with the learned potential PET-MAD choosing the steps, 3 runs (2 to 29 atoms): 13 to 57 s each on 8 vCPUs (AMD EPYC, Intel Xeon).", "r²SCAN+rVV10 single point of a molecule in the DFT code, with a search for lower electronic states, 3 runs (2 to 29 atoms): 38 to 144 s each on 8 vCPUs (AMD EPYC, Intel Xeon).", "search for the step's paths with the learned potential PET-MAD and D3(BJ), 2 runs (134 atoms): 5,213 to 9,498 s each on 16 vCPUs (AMD EPYC).", "first guesses at the step's saddles with the learned potential PET-MAD and D3(BJ), 2 runs (134 atoms): 360 to 886 s each on 16 vCPUs (AMD EPYC, Intel Xeon).", "searches for saddles and their ends with a learned potential, and not DFT, 6 runs (134 atoms): 45 to 390 s each on one shared H100.", "turning groups about their bonds, with no energies, 2 runs: 3 to 5 s each on 4 vCPUs (AMD EPYC, Intel Xeon).", "checks of the proposed structures with the learned potential PET-MAD and D3(BJ), 2 runs (134 atoms): 365 to 1,887 s each on 8 vCPUs (AMD EPYC).", "r²SCAN+rVV10 search for saddles and their ends in the DFT code, with the learned potential PET-MAD choosing the steps, 2 runs (134 atoms): 961 to 1,398 s each on 32 vCPUs (Intel Xeon).", "r²SCAN+rVV10 search for saddles and their ends in the DFT code, with the learned potential PET-MAD choosing the steps (134 atoms): 1,383 s on 16 vCPUs (Intel Xeon).", "rev-vdW-DF2 single point of a molecule in the DFT code, with a search for lower electronic states, 3 runs (2 to 29 atoms): 21 to 69 s each on 8 vCPUs (Intel Xeon).", "optB88-vdW single point of a molecule in the DFT code, with a search for lower electronic states, 3 runs (2 to 29 atoms): 30 to 75 s each on 8 vCPUs (Intel Xeon).", "HSE06-D3(BJ) single point of a molecule in the DFT code, with a search for lower electronic states (29 atoms): 161 s on 16 vCPUs (Intel Xeon).", "ωB97M-V single point of a molecule in the DFT code, with a search for lower electronic states (29 atoms): 206 s on 16 vCPUs (Intel Xeon).", "HSE06-D3(BJ) single point of a molecule in the DFT code, with a search for lower electronic states, 2 runs (2 to 10 atoms): 20 to 55 s each on 8 vCPUs (Intel Xeon).", "ωB97M-V single point of a molecule in the DFT code, with a search for lower electronic states, 2 runs (2 to 10 atoms): 82 to 132 s each on 8 vCPUs (Intel Xeon).", "rev-vdW-DF2 single point, with a search for lower electronic states, 3 runs (105 to 134 atoms): 24 to 100 s each on 16 vCPUs (AMD EPYC, Intel Xeon).", "optB88-vdW single point, with a search for lower electronic states, 3 runs (105 to 134 atoms): 27 to 142 s each on 16 vCPUs (AMD EPYC, Intel Xeon).", "HSE06-D3(BJ) single point, with a search for lower electronic states (105 atoms): 12 s on one H200.", "ωB97M-V single point, with a search for lower electronic states (105 atoms): 26 s on one H200.", "rev-vdW-DF2 single points on 4 structures in the DFT code, with a search for lower electronic states, 2 runs (134 atoms): 100 to 139 s each on 16 vCPUs (AMD EPYC).", "optB88-vdW single points on 4 structures in the DFT code, with a search for lower electronic states, 2 runs (134 atoms): 187 to 731 s each on 16 vCPUs (Intel Xeon).", "HSE06-D3(BJ) single points on 4 structures in the DFT code, with a search for lower electronic states, 2 runs (134 atoms): 1,412 to 2,063 s each on 16 vCPUs (Intel Xeon).", "ωB97M-V single points on 4 structures in the DFT code, with a search for lower electronic states, 2 runs (134 atoms): 1,446 to 3,540 s each on 16 vCPUs (AMD EPYC, Intel Xeon).", "r²SCAN+rVV10 force constants by finite differences in the DFT code, 12 runs (105 to 134 atoms): 79 to 2,242 s each on 16 vCPUs (AMD EPYC, Intel Xeon).", "r²SCAN+rVV10 force constants by finite differences in the DFT code, 2 runs (10 to 29 atoms): 235 to 1,617 s each on 8 vCPUs (AMD EPYC, Intel Xeon).", "HSE06-D3(BJ) single point, with a search for lower electronic states, 2 runs (105 to 134 atoms): 166 to 600 s each on 16 vCPUs (Intel Xeon).", "ωB97M-V single point, with a search for lower electronic states, 2 runs (105 to 134 atoms): 359 to 484 s each on 16 vCPUs (AMD EPYC)."]}